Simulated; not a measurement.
{"formula": "BaLa2O4", "space_group": "Fd-3m", "property": "point defect", "of": {"defect": "interstitial O"}, "method": {"name": "HSE06 supercell at one k-point, with the atoms held where r²SCAN left them after a search in PBEsol, and corrected for its size", "program": "VASP 6.6.1, with our DFT code for the band gap and the permittivities, and pydefect 0.10.1 for the correction"}, "notes": ["Only its likeliest places were calculated, so a lower one may have been missed.", "The remaining notes are on the crystal's structure and ground state.", "The gap in r²SCAN is typically 20 to 30% too narrow, by our tests."], "caution": "Some of these results are doubtful; see the notes after them.", "structure": {"origin_choice": 2, "cell": {"a": 10.492}, "sites": [["Ba", "8a", 0.125, 0.125, 0.125], ["La", "16d", 0.5, 0.5, 0.5], ["O", "32e", 0.2679, 0.2679, 0.2679]], "relaxed_in": "r²SCAN", "starting_structure": "a calculated one from the Materials Project"}, "values": {"stable_charges": null, "transition_levels": null}, "ground_state": {"method": "r²SCAN", "program": "our DFT code", "energy_above_hull_meV_per_atom": 22, "magnetic_order": "none"}, "notes_on_the_results": {"notes": ["Charges from +2 to −2 were calculated, in a supercell of 56 atoms whose images lie 10.5 Å apart. There, at one mean-value k-point, away from Γ, VASP relaxed 16 defect structures with PBEsol, and then, with r²SCAN, the best at each charge that the defect held. A relaxation stops, often at its first step in the second functional, once it is predicted to gain under 4 meV more in the first or 8 meV in the second, and that gain is counted. One that runs out of steps may have up to 50 meV left. The size correction (after Kumagai and Oba) uses a static permittivity of 18.3.", "VASP then ran HSE06 on five of the defect's structures and on the perfect cell, with the atoms held. Those are the states that were stable in r²SCAN or might become so, and the hybrid hasn't tested any other charge. The valence-band top is the perfect cell's highest level, moved by r²SCAN's step from its k-point to the true top, and the gap of 4.8 eV is HSE06's by our DFT code.", "Its levels in HSE06 aren't settled, since not every run finished soundly.", "Counting from the valence-band top, the study from r²SCAN's energies, in the same gap, has (+1/0) at 0.63 eV; (0/−2) at 2.30 eV.", "These further numbers aren't settled. By HSE06's own states, at +1, 0, −1 and −2, (+1/0) lies 0.24 eV above the valence-band top, and (0/−2) lies 2.41 eV below the conduction-band bottom.", "The remaining notes are on the crystal's structure and ground state.", "The crystal lies 22 meV per atom above another structure of this formula, one from the Materials Project in space group Pnma."], "on_the_method": {"known_error": "This sort of defect wasn't checked systematically, but donors' levels deeper than 0.1 eV were 0.3 eV from measured ones on average, and anion vacancies' 0.5 eV."}}, "run_times": {"this_property": ["Our DFT code, r²SCAN single point (14 atoms, 3×3×3 k-mesh): 4 s on 4 vCPUs (Intel Xeon 6975P-C).", "Our DFT code, HSE06 single point with band energies (14 atoms, 16 k-points, bands at 1 k-point): 26 s on 16 vCPUs (AMD EPYC).", "Our DFT code, r²SCAN single point with band energies (14 atoms, 4×4×4 k-mesh, bands at 4 k-points): 9 s on 4 vCPUs (AMD EPYC).", "Our DFT code, r²SCAN DFPT Γ-point phonons, permittivity and Born charges with their ground state (14 atoms, 3×3×3 k-mesh, further k-points of its own for the field's response): 16 s on 16 vCPUs (AMD EPYC).", "pydefect, finite-size charge corrections, 18 runs: 2 to 4 s each on 4 vCPUs, summing to 45 s.", "Its runs, timed or not, include those on the perfect crystal, and the semilocal search for the defect's structures."]}}